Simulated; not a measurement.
{"formula": "BaLaMnSe3", "space_group": "Cmcm", "property": "relaxed structure and formation energy", "method": {"name": "r²SCAN+rVV10", "program": "dft"}, "notes": ["A learned potential took the relaxation's first steps, and DFT finished it. No distortion of lower symmetry was looked for, except any that an order of spins or orbitals brings, so the crystal may be unstable against one.", "The hull is built from a list of measured and predicted phases of these elements, in the same method. Most of those were relaxed by a learned potential and then loosely by DFT, which in a few left the potential's cell as it was.", "In our tests the cohesive energies of 22 transition metals missed by 0.4 eV per atom on average, and a compound carries its elements' errors in proportion.", "The states at the Fermi level are averaged over about 0.1 eV.", "A label such as Se1 counts that element's sites, in the structure's order.", "Our list of phases has no other structure of this formula, so none was compared.", "Without a U, r²SCAN+rVV10 can turn an insulating sulfide or selenide with moments into a metal, as r²SCAN did GaV₄S₈ in our tests, though most such metals had no gap in HSE06 either.", "r²SCAN+rVV10 can give a metal moments that are too large, or that the real one lacks, and can choose the wrong order."], "caution": "Some of these results are doubtful; see the notes after them.", "structure": {"cell": {"a": 4.288, "b": 14.13, "c": 11.225}, "sites": [["Ba", "4c", 0, 0.2576, 0.25], ["La", "4a", 0, 0, 0], ["Mn", "4c", 0, 0.533, 0.25], ["Se", "4c", 0, 0.9307, 0.25], ["Se", "8f", 0, 0.3587, 0.5735]], "relaxed_in": "r²SCAN+rVV10", "before_relaxation": {"source": "a calculated one from the Open Quantum Materials Database", "space_group": "Cmcm", "cell": {"a": 4.308, "b": 14.29, "c": 11.237}, "sites": [["Ba", "4c", 0, 0.256, 0.25], ["La", "4a", 0, 0, 0], ["Mn", "4c", 0, 0.5309, 0.25], ["Se", "4c", 0, 0.93, 0.25], ["Se", "8f", 0, 0.3615, 0.5736]]}}, "values": {"formation_energy_eV_per_atom": -1.85, "energy_above_hull_meV_per_atom": 105, "cohesive_energy_eV_per_atom": 4.85, "band_gap_eV": 0.0, "states_at_fermi_level_per_eV_per_atom": 0.41, "unenhanced_sommerfeld_coefficient_mJ_per_K2_per_mol_of_atoms": 0.97, "density_g_per_cm3": 5.55, "volume_Å3_per_atom": 28.34, "magnetic_order": "ferromagnetic", "kind_of_order_is_decided_in_this_method": false, "net_moment_μB_per_formula_unit": 4.05, "dimensions_of_bonding": 3, "is_polar": false, "nearest_neighbours_Å": {"Mn–Se": 2.5, "La–Se": 2.97, "Ba–Se": 3.25}, "neighbours": {"Ba": "8 Se (2 at 3.25, 4 at 3.35 and 2 at 3.90 Å) and 3 Mn (2 at 3.83 and 1 at 3.89 Å) [1 more Se at 4.62 Å]", "La": "6 Se (2 at 2.97 and 4 at 3.04 Å) [LaSe₆ octahedron]", "Mn": "4 Se (2 at 2.50 and 2 at 2.59 Å) [MnSe₄ tetrahedron, angles 105 to 112°]", "Se1": "2 Mn at 2.59 Å (112° apart), 2 La at 2.97 Å and 2 Ba at 3.25 Å", "Se2": "1 Mn at 2.50 Å, 2 La at 3.04 Å and 3 Ba (2 at 3.35 and 1 at 3.90 Å)"}, "shortest_distances_of_other_pairs_Å": {"La–Mn": 3.56}, "lowest_mixture_of_other_formulas": [{"formula": "BaLa2MnSe5", "space_group": "I4/mcm", "share_of_atoms": 0.375, "formation_energy_eV_per_atom": -2.065, "structure_is_by_analogy": true}, {"formula": "BaLa2Se4", "space_group": "I-42d", "share_of_atoms": 0.292, "formation_energy_eV_per_atom": -2.383, "structure_is_from": "the Materials Project"}, {"formula": "Ba2MnSe3", "space_group": "Pnma", "share_of_atoms": 0.25, "formation_energy_eV_per_atom": -1.942, "structure_is_from": "the Materials Project"}, {"formula": "Mn", "share_of_atoms": 0.083}], "energy_above_that_mixture_meV_per_atom": 105}, "notes_on_the_results": {"notes": ["In a separate calculation of its elastic constants at 0 K, a strain lowered the structure's energy, so it came out mechanically unstable. These values are for it undistorted.", "Through its 8 Se, Ba shares faces with 2 Ba, edges with 4 Ba, 6 La and 3 Mn, and corners with 4 La and 4 Mn. Through its 6 Se, La shares edges with 6 Ba, 2 La and 4 Mn, and corners with 4 Ba and 2 La (La–Se–La 142°). Through its 4 Se, Mn shares edges with 3 Ba and 4 La, and corners with 4 Ba and 2 Mn (Mn–Se–Mn 112°).", "The formation energy is relative to bcc Ba, double hcp La, antiferromagnetic δ-Mn (lower in r²SCAN+rVV10 than its usual form) and trigonal Se.", "The magnetic order is undecided, since the lowest states are too close to rank with confidence."], "on_the_method": {"known_error": "On compounds with a large volume per atom in our tests, it missed measured formation enthalpies by 0.06 eV per atom and volumes by 1.7% on average. Its competing phases and elements may have used any of our builds. Put on one zero, their energies agreed within 0.13 meV per atom in nine of ten, but about one magnetic run in fifty ended in another state."}}, "run_times": {"relaxation_and_ground_state": ["The learned potential PET-OMat, first guess at the structure, which DFT may not use (12 atoms): 9 s on 4 vCPUs (AMD EPYC).", "r²SCAN+rVV10 single point (12 atoms, 24 k-points, spin-polarised): 18 s on 4 vCPUs (AMD EPYC).", "r²SCAN+rVV10 single point, 15 runs (spin-polarised): from 12 s (12 atoms, 144 k-points, light settings) to 50 s (48 atoms, 40 k-points, light settings) on 16 vCPUs (AMD EPYC), summing to 5.8 min.", "r²SCAN+rVV10 relaxation (12 atoms, 108 k-points, spin-polarised, 5 steps): 27 s on 16 vCPUs (AMD EPYC).", "r²SCAN+rVV10 single point with band energies, 3 runs (12 atoms, 288 k-points, spin-polarised): from 24 s (bands at 24 k-points) to 46 s (bands at 140 k-points) on 16 vCPUs (AMD EPYC), summing to 1.7 min.", "Together these used 2.1 vCPU-hours."]}}